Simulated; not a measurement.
{"formula": "Ag3ReBr8", "space_group": "C222", "property": "magnetic ground state among collinear orders", "method": {"name": "r²SCAN+rVV10", "program": "dft", "known_error": "On oxides and halides that come out as metals without a U in our tests, it told rightly whether a magnet has a net moment or is an antiferromagnet in 25 of 44, and gave moments to 32 of 38 that have no magnetic order. Its competing phases and elements may have used any of our builds. Put on one zero, their energies agreed within 0.13 meV per atom in nine of ten, but about one magnetic run in fifty ended in another state."}, "notes": ["The moments are spins alone, and a site's is that within a sphere whose radius is about 0.4 of its atom's shortest bond. That holds only a third to three quarters of a 4d or 5d ion's spin.", "A label such as Ag1 counts that element's sites, in the structure's order.", "The values with spin–orbit coupling rest on a further run, with no atom moved and the spins started along c. All the others leave it out.", "Without a U, r²SCAN+rVV10 can turn an insulating oxide or halide with moments into a metal.", "The magnetic orders were compared without spin–orbit coupling, which is strong on Re, and can change which is lowest.", "r²SCAN+rVV10 can give a metal moments that are too large, or that the real one lacks, and can choose the wrong order."], "caution": "Some of these results are doubtful; see the notes after them.", "structure": {"cell": {"a": 7.439, "b": 11.121, "c": 8.101}, "sites": [["Ag", "2a", 0, 0, 0], ["Ag", "4k", 0.25, 0.25, 0.7621], ["Re", "2d", 0, 0, 0.5], ["Br", "4g", 0, 0.2381, 0], ["Br", "4h", 0, 0.2271, 0.5], ["Br", "8l", 0.2417, -0.0048, 0.7159]], "relaxed_in": "r²SCAN+rVV10", "starting_structure": "a calculated one from the Alexandria database"}, "values": {"magnetic_order": "antiferromagnetic", "kind_of_order_is_decided_in_this_method": true, "net_moment_μB_per_formula_unit": 0.0, "site_moments_μB": {"Ag1": [0.07, -0.07], "Re": [1.81, -1.81], "Br1": [0.04, -0.04], "Br2": [0.03, -0.03]}, "with_spin_orbit": {"sizes_of_spin_moments_μB": {"Re": 1.74}}, "without_it_on_the_same_k_points": {"sizes_of_spin_moments_μB": {"Re": 1.8}}, "list_of_orders": [{"order": "the ground state's order (spins opposed in all of the Re–Re pairs at 6.69 Å and none at 8.10 Å)", "energy_meV_per_magnetic_atom": -7.7}, {"order": "parallel spins", "energy_meV_per_magnetic_atom": 0}, {"order": "spins opposed in half of the Re–Re pairs at 6.69 Å and half at 8.10 Å", "energy_meV_per_magnetic_atom": 4.9}, {"order": "spins opposed in half of the Re–Re pairs at 6.69 Å and none at 8.10 Å", "energy_meV_per_magnetic_atom": 14.3}]}, "ground_state": {"method": "r²SCAN+rVV10", "program": "dft", "energy_above_hull_meV_per_atom": 19}, "notes_on_the_results": {"notes": ["By their coarse meshes of k-points, the list's energies can be several meV off.", "Spins are opposed in all of the Re–Re pairs at 6.69 Å and in none at 7.44 Å. The spins form alternating (010) layers, 5.6 Å apart. With its spins parallel, the net moment is 2.39 μB per formula unit, which counts the spin outside the spheres too.", "This is the lowest state found from 14 collinear starts. The list's distances and energies, per Re, are from rougher runs with fewer k-points, on the structure relaxed from parallel spins. With the full k-points, and relaxed only where that promised a gain, this state lies 7.2 meV per Re below parallel spins. Relaxing this order promised next to no gain, so its structure is the one to which the parallel start relaxed. The list leaves out further states, from +20 up.", "The ground state's Fermi level lies about 0.5 eV below a gap of about 0.6 eV, with 2 holes between them for every 24 atoms."]}}